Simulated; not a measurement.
{"formula": "Cs2RbCd2F7", "space_group": "I4/mmm", "property": "spin–orbit splittings at the band edges", "method": {"name": "r²SCAN with spin–orbit coupling", "program": "dft", "known_error": "In our tests on 11 semiconductors with no atom heavier than tellurium, r²SCAN's split-off energies were typically 5% under the measured ones (in Carrier and Wei, arXiv:cond-mat/0403409), while its gaps are usually too narrow, and its spin splittings have had only one test against measurement (Sakano et al., arXiv:1205.3005)."}, "notes": ["The bands, and so the gap, were made self-consistent with spin–orbit coupling, with no atom moved.", "The crystal has an inversion, which with time reversal keeps every level twofold, so no band's spins are split.", "Coordinates of k are in the reciprocal axes of the conventional cell.", "The remaining notes are on the crystal's structure and ground state.", "The gap of a halide in r²SCAN is typically 25 to 35% too narrow, by our tests."], "values": {"r²SCAN_gap_without_the_coupling_eV": 4.46, "r²SCAN_gap_with_the_coupling_eV": 4.45, "valence_top_at": "zone-boundary point k = (0.5, 0.5, 0)", "conduction_bottom_at": "Γ", "valence_spin_splitting_meV": 0, "valence_spin_splitting_coefficient_α_eV_Å": 0, "conduction_spin_splitting_meV": 0, "conduction_spin_splitting_coefficient_α_eV_Å": 0}, "structure": {"cell": {"a": 4.453, "c": 23.478}, "sites": [["Cs", "4e", 0, 0, 0.1845], ["Rb", "2a", 0, 0, 0], ["Cd", "4e", 0, 0, 0.406], ["F", "2b", 0, 0, 0.5], ["F", "4e", 0, 0, 0.3117], ["F", "8g", 0, 0.5, 0.0913]], "relaxed_in": "r²SCAN", "starting_structure": "a calculated one from the Alexandria database"}, "ground_state": {"method": "r²SCAN", "program": "dft", "energy_above_hull_meV_per_atom": 1, "magnetic_order": "none"}, "notes_on_the_results": {"notes": ["Without the coupling, the valence edge at the zone-boundary point k = (0.5, 0.5, 0) has three levels within 30 meV. With it, the second pair of levels there lies 1.7 meV lower than the first, and the third 31 meV lower. The closest fit to one threefold level has a split-off energy of 1.7 meV. That doesn't count as a value, since unrelated levels can fit so small an energy by chance.", "Without the coupling, the conduction edge isn't a threefold level that lies clear of the other bands, so it gets no split-off energy."]}, "run_times": {"this_property": ["r²SCAN+SOC single point with band energies (12 atoms, 49 k-points, with a search for the band edges over many further k-points): 8 s on 16 vCPUs (AMD EPYC)."]}}